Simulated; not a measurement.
{"formula": "LiIn2CrBr6", "space_group": "P2_1/c", "property": "electric field gradients and quadrupole couplings", "method": {"name": "r²SCAN+U+rVV10 (U = 1 eV on Cr)", "program": "dft", "known_error": "In our tests on 74 crystals, none a known magnet or with a U, 83 quadrupole couplings lay typically 10% from the measured ones, but small ones can be far off, and in four salts with nearly degenerate d orbitals Fe's Mössbauer splittings were mostly 1.6 to 3 times too large."}, "notes": ["The gradients are for atoms at rest. Vzz is the tensor's principal value of largest size. A coupling is the size of eQVzz/h, for the isotope's tabulated quadrupole moment Q (Stone, IAEA, INDC(NDS)-0833, 2021). A site's number counts its element's sites in the structure's order.", "Spin–orbit coupling is left out, which can move the gradients at and beside In. In our tests it moved some heavy elements' by next to nothing, and Bi's in Bi₂Se₃ by over half.", "The gradients are those of the magnetic state, whose order, uneven filling of the orbitals or slight distortion can give a site a gradient or an asymmetry that the structure's symmetry forbids. Where it makes a site's atoms differ, the largest is given. An NQR line leaves out the hyperfine field of that order, which would split it.", "The remaining notes are on the crystal's structure and ground state.", "In our tests on five chlorides and bromides, the gap in r²SCAN with a U was up to 1.5 eV too narrow.", "r²SCAN+U+rVV10 can choose the wrong magnetic order, or give one to a crystal that really has none."], "caution": "Some of these results are doubtful; see the notes after them.", "structure": {"cell": {"a": 7.159, "b": 7.251, "c": 12.624, "beta": 123.97}, "sites": [["Li", "2a", 0, 0, 0], ["In", "4e", 0.239, 0.0529, 0.75], ["Cr", "2d", 0.5, 0, 0.5], ["Br", "4e", 0.186, 0.1966, 0.4729], ["Br", "4e", 0.2831, 0.7128, 0.4783], ["Br", "4e", 0.316, -0.0028, 0.2615]], "relaxed_in": "r²SCAN+U+rVV10 (U = 1 eV on Cr)", "starting_structure": "a calculated one from the Alexandria database"}, "values": {"sites": {"Li": {"Vzz_1e21_V_per_m2": 0.027, "asymmetry": 0.21, "isotope": "7Li", "quadrupole_coupling_size_MHz": 0.026, "highest_NQR_line_MHz": 0.013}, "In": {"Vzz_1e21_V_per_m2": 1.87, "asymmetry": 0.65, "isotope": "115In", "quadrupole_coupling_size_MHz": 34.9, "highest_NQR_line_MHz": 5.62}, "Cr": {"Vzz_1e21_V_per_m2": -0.165, "asymmetry": 0.95, "isotope": "53Cr", "quadrupole_coupling_size_MHz": 0.597, "highest_NQR_line_MHz": 0.34}, "Br1": {"Vzz_1e21_V_per_m2": 24.2, "asymmetry": 0.08, "Vzz_axis": "towards a neighbouring Cr", "isotope": "79Br", "quadrupole_coupling_size_MHz": 180, "highest_NQR_line_MHz": 90.3}, "Br2": {"Vzz_1e21_V_per_m2": 24.8, "asymmetry": 0.11, "Vzz_axis": "towards a neighbouring Cr", "isotope": "79Br", "quadrupole_coupling_size_MHz": 185, "highest_NQR_line_MHz": 92.7}, "Br3": {"Vzz_1e21_V_per_m2": 23.9, "asymmetry": 0.14, "Vzz_axis": "towards a neighbouring Cr", "isotope": "79Br", "quadrupole_coupling_size_MHz": 178, "highest_NQR_line_MHz": 89.3}}}, "ground_state": {"method": "r²SCAN+U+rVV10", "program": "dft", "energy_above_hull_meV_per_atom": 56, "magnetic_order": "ferromagnetic", "kind_of_order_is_decided_in_this_method": false}, "notes_on_the_results": {"notes": ["By Löwdin's projections, Br1's p orbital along the axis of Vzz holds 1.70 electrons, and the two across it 1.86 each on average; Br2's p orbital along the axis of Vzz holds 1.70 electrons, and the two across it 1.86 each on average; Br3's p orbital along the axis of Vzz holds 1.70 electrons, and the two across it 1.86 each on average. These counts move charge from anions to cations, so they compare only between sites with like neighbours, and to about 0.03 electron. In our tests an imbalance of under 0.2 electron followed the gradient poorly.", "Where the asymmetry is near 1, Vzz's sign and axis say little.", "The remaining notes are on the crystal's structure and ground state.", "The magnetic order is undecided, since the lowest states are too close to rank with confidence. The spins lie 7.2 Å or more apart and hardly couple, so they would be paramagnetic at all but the lowest temperatures.", "The gap depends on the order: in r²SCAN+U+rVV10 and on the same k-points, another state, with opposed spins and no net moment, has a gap that is 0.21 eV wider."]}, "run_times": {"this_property": ["r²SCAN+U+rVV10 single point with electric field gradients (20 atoms, 72 k-points, spin-polarised): 49 s on 16 vCPUs (Intel Xeon).", "r²SCAN+U+rVV10 single point (20 atoms, 72 k-points, spin-polarised): 59 s on 16 vCPUs (Intel Xeon).", "Together these used 29 vCPU-minutes."]}}